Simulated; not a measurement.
{"formula": "Ca2RhSnO6", "space_group": "P2_1/c", "property": "relaxed structure and formation energy", "method": {"name": "r²SCAN", "program": "dft", "known_error": "On oxides and halides in our tests, it missed measured formation enthalpies by 0.07 eV per atom and volumes by 1% on average. Its competing phases and elements may have used any of our builds. Put on one zero, their energies agreed within 0.13 meV per atom in nine of ten, but about one magnetic run in fifty ended in another state."}, "notes": ["A learned potential took the relaxation's first steps, and DFT finished it. No distortion of lower symmetry was looked for, except any that an order of spins or orbitals brings, so the crystal may be unstable against one.", "The values with spin–orbit coupling rest on a further run, with no atom moved and the spins started along c. All the others leave it out.", "The hull is built from a list of measured and predicted phases of these elements, in the same method. Most of those were relaxed by a learned potential and then loosely by DFT, which in a few left the potential's cell as it was.", "In our tests the cohesive energies of 22 transition metals missed by 0.4 eV per atom on average, and a compound carries its elements' errors in proportion.", "A label such as O1 counts that element's sites, in the structure's order.", "The formation energy is relative to fcc Ca, fcc Rh, grey Sn and O₂ molecules.", "Our list of phases has no other structure of this formula, so none was compared.", "Its gap is called direct or indirect in the zone of the magnetic cell, which is twice as large as the crystal's primitive cell and folds its bands.", "The magnetic orders were compared without spin–orbit coupling, which is strong on Rh, and can change which is lowest.", "r²SCAN can choose the wrong magnetic order, or give one to a crystal that really has none."], "caution": "Some of these results are doubtful; see the notes after them.", "structure": {"cell": {"a": 5.423, "b": 5.648, "c": 9.408, "beta": 124.58}, "sites": [["Ca", "4e", 0.2336, 0.0575, 0.7497], ["Rh", "2a", 0, 0, 0], ["Sn", "2d", 0.5, 0, 0.5], ["O", "4e", 0.1412, 0.2006, 0.4458], ["O", "4e", 0.2471, 0.6965, 0.449], ["O", "4e", 0.3461, 0.037, 0.2444]], "relaxed_in": "r²SCAN", "before_relaxation": {"source": "a calculated one from the Alexandria database", "space_group": "P2_1/c", "cell": {"a": 5.505, "b": 5.693, "c": 9.558, "beta": 124.57}, "sites": [["Ca", "4e", 0.2335, 0.058, 0.7493], ["Rh", "2a", 0, 0, 0], ["Sn", "2d", 0.5, 0, 0.5], ["O", "4e", 0.1363, 0.2023, 0.4447], ["O", "4e", 0.2443, 0.6975, 0.4446], ["O", "4e", 0.3521, 0.0384, 0.2459]]}}, "values": {"formation_energy_eV_per_atom": -2.159, "energy_above_hull_meV_per_atom": 51, "cohesive_energy_eV_per_atom": 5.15, "band_gap_eV": 0.27, "gap_is_direct": false, "least_direct_gap_eV": 0.32, "density_g_per_cm3": 5.57, "volume_Å3_per_atom": 11.86, "magnetic_order": "antiferromagnetic", "kind_of_order_is_decided_in_this_method": true, "net_moment_μB_per_formula_unit": 0.0, "formation_energy_with_spin_orbit_eV_per_atom": -2.158, "band_gap_with_spin_orbit_eV": 0.25, "dimensions_of_bonding": 3, "is_polar": false, "nearest_neighbours_Å": {"Rh–O": 1.99, "Sn–O": 2.05, "Ca–O": 2.31}, "neighbours": {"Ca": "8 O at 2.31 to 2.74 Å [1 more O at 3.22 Å]", "Rh": "6 O (2 at 1.99, 2 at 2.00 and 2 at 2.04 Å) [RhO₆ octahedron]", "Sn": "6 O (2 at 2.05, 2 at 2.06 and 2 at 2.07 Å) [SnO₆ octahedron]", "O1": "1 Rh at 2.04 Å, 1 Sn at 2.05 Å (Rh–O–Sn 147°) and 3 Ca (1 at 2.32, 1 at 2.56 and 1 at 2.73 Å)", "O2": "1 Rh at 2.00 Å, 1 Sn at 2.07 Å (Rh–O–Sn 148°) and 3 Ca (1 at 2.33, 1 at 2.59 and 1 at 2.74 Å)", "O3": "1 Rh at 1.99 Å, 1 Sn at 2.06 Å (Rh–O–Sn 146°) and 2 Ca at 2.31 and 2.38 Å"}, "shortest_distances_of_other_pairs_Å": {"Ca–Rh": 3.16, "Ca–Sn": 3.16, "Ca–Ca": 3.8, "Rh–Sn": 3.87}, "lowest_mixture_of_other_formulas": [{"formula": "CaRhO3", "space_group": "Cmcm", "share_of_atoms": 0.5, "formation_energy_eV_per_atom": -1.919, "structure_is_from": "the Materials Project"}, {"formula": "CaSnO3", "space_group": "Pnma", "share_of_atoms": 0.5, "formation_energy_eV_per_atom": -2.5, "structure_is_from": "the Materials Project"}], "energy_above_that_mixture_meV_per_atom": 51}, "notes_on_the_results": {"notes": ["Through its 8 O, Ca shares faces with 1 Rh and 1 Sn, edges with 4 Ca, 2 Rh and 2 Sn, and corners with 6 Ca, 1 Rh and 1 Sn. Through its 6 O, Rh shares faces with 2 Ca, edges with 4 Ca, and corners with 2 Ca and 6 Sn. Through its 6 O, Sn shares faces with 2 Ca, edges with 4 Ca, and corners with 2 Ca and 6 Rh.", "Spin–orbit coupling changes the gap by at most a third, and on average narrows the direct gaps by under a third of the least one, so the bands are taken not to be inverted by it. Its band edges weren't searched for again with spin–orbit coupling, so its gap with that may be too wide.", "Without a U, the gap in r²SCAN of a compound with moments on an open d shell can be several times too narrow."]}, "run_times": {"relaxation_and_ground_state": ["The learned potential PET-MAD, first guess at the structure, which DFT may not use (20 atoms): 14 s on 4 vCPUs (AMD EPYC).", "r²SCAN single point (20 atoms, 36 k-points, spin-polarised): 25 s on 4 vCPUs (AMD EPYC).", "r²SCAN single point, 15 runs: from 8 s (20 atoms, 120 k-points, light settings) to 83 s (40 atoms, 210 k-points, spin-polarised) on 16 vCPUs (AMD EPYC), summing to 6.3 min.", "r²SCAN relaxation (20 atoms, 160 k-points, spin-polarised, 10 steps): 51 s on 16 vCPUs (AMD EPYC).", "r²SCAN single point with band energies, 4 runs (40 atoms, spin-polarised): from 22 s (32 k-points, bands at 14 k-points) to 1.9 min (210 k-points, bands at 115 k-points) on 16 vCPUs (AMD EPYC), summing to 4.7 min.", "r²SCAN+SOC single point with band energies (40 atoms, 32 k-points, bands at 14 k-points): 84 s on 16 vCPUs (AMD EPYC).", "Together these used 3.6 vCPU-hours."]}}